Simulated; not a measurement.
{"formula": "BaVO3", "space_group": "Cm", "property": "Bader charges", "method": {"name": "r²SCAN+U (U = 1 eV on V), with Bader's analysis of the density", "program": "our DFT code", "known_error": "In our tests on over 100 crystals, our DFT code's and VASP's mean charges of an element differed by 0.01 e in the median, and by about 0.3 e at most, in perchlorates, where our DFT code's match a calculation with all the electrons."}, "notes": ["Sites are numbered by element in the order of the structure's list, and are given only where an element's atoms differ by 0.05 e or more.", "A Bader charge is not an oxidation state: in a salt it's usually smaller, and in an alloy it also counts how the atoms share the space.", "Our own script averages the atoms' charges, and gives any maximum of the density on a bond between two like atoms of a non-metal or metalloid to those atoms.", "The remaining notes are on the crystal's structure and ground state.", "In our tests on oxides, the gap in r²SCAN with a U missed measured ones by 0.5 eV on average, and was about as often too wide as too narrow.", "r²SCAN+U can choose the wrong magnetic order, or give one to a crystal that really has none.", "With a U, an order of the d orbitals can distort a crystal far more than it really does."], "caution": "The crystal's structure or ground state is in some doubt; see the notes after the results.", "structure": {"cell": {"a": 9.946, "b": 5.745, "c": 7.747, "beta": 115.17}, "sites": [["Ba", "2a", 0, 0, 0], ["Ba", "2a", 0.2133, 0, 0.6454], ["Ba", "2a", 0.4271, 0, 0.2855], ["V", "2a", 0.592, 0, 0.7789], ["V", "2a", 0.7177, 0, 0.1478], ["V", "2a", 0.8348, 0, 0.5066], ["O", "2a", 0.5109, 0, 0.9747], ["O", "2a", 0.708, 0, 0.6518], ["O", "2a", 0.9195, 0, 0.3087], ["O", "4b", 0.1935, 0.2779, 0.3125], ["O", "4b", 0.232, 0.2756, 0.9778], ["O", "4b", 0.4596, 0.2487, 0.6441]], "relaxed_in": "r²SCAN+U (U = 1 eV on V)", "starting_structure": "a guess, made by putting other elements into another crystal's structure, and relaxing or resizing it with learned potentials"}, "values": {"mean_charges_e": {"Ba": 1.62, "V": 2.13, "O": -1.25}, "charges_of_unlike_sites_e": {"V1": 2.13, "V2": 2.26, "V3": 2.0}, "mean_basin_volumes_Å3": {"Ba": 21.9, "V": 6.8, "O": 12.7}}, "ground_state": {"method": "r²SCAN+U", "program": "our DFT code", "energy_above_hull_meV_per_atom": 67, "magnetic_order": "ferromagnetic"}, "notes_on_the_results": {"notes": ["The remaining notes are on the crystal's structure and ground state.", "The crystal's relaxation began in space group R-3m with 15 atoms in the primitive cell, and didn't keep that symmetry.", "The lowest calculated mixture of competing phases rests on the fitted energy of V, with which that metal's compounds are usually off by 0.1 eV for each of its atoms, and seldom by over 0.3. Alloys and other metal-rich compounds of V are left out in r²SCAN+U, and one of them might lower the mixture."]}, "run_times": {"this_property": ["Our DFT code, r²SCAN+U single point with Bader charges (15 atoms, 192 k-points, spin-polarised): 39 s on 16 vCPUs (AMD EPYC)."]}}